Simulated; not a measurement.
{"material": "amorphous SiO₂/largely crystalline HfO₂ with an oxide layer of 50% Ba and 50% Ca", "family": "dipole layers between amorphous silica and largely crystalline hafnia", "design": {"dopant": "Ca", "codopant": "Ba", "share": 50}, "added_cations_1e14_per_cm2": {"Ba": 3.63, "Ca": 3.63}, "method": "Learned potentials made this structure. NEP89 quenched the two films, and PET-MAD relaxed them, and then, with every mass set to 25 u, melted the middle of the stack at 5000 K, held it at 3200 K for 4.5 ps, cooled it to 1400 K in 9 ps and then to 100 K, and relaxed it. r²SCAN at 500 eV (PAW, Γ point, dipole correction) then relaxed it for up to 12 steps, towards 0.12 eV/Å. Atoms tagged 0 stayed where the potentials put them, and those tagged 2 moved as one body. The undoped stacks' and crystalline oxides' values were calculated beforehand in the DFT code, with the same PAW files. A threshold shift is the vacuum step of a blank, which is the same stack with a layer of HfO₂, less this stack's.", "check_against_measurements": "This method missed its check: for six elements, differences between mean shifts were 0.32 V off, where 0.25 was allowed and predicting no change gives 0.44. That supports a large change's direction, and not its size. The other quantities are unchecked. No measured shift was compared for Ba. No measured shift was compared for Ca.", "limits": "There is no silicon channel, gate metal or fixed charge, and the layer was put at the interface by hand. The potentials have no explicit long-range electrostatics. PET-MAD's energies favour large dipoles more than r²SCAN's do, so it probably exaggerates differences between layers. The slab's free faces can set its gap. The melt's height is fixed by an assumed volume for each oxide, which the added thickness mostly repeats.", "note": "This is one small glass. Its step scatters from glass to glass by 0.6 to 1.2 V, depending on the layer, so only the mean of many is a prediction. A state's shares are as the DFT code divides it among the atoms, and another division would give other shares.", "zero_of_the_shifts": "The blank only adds HfO₂ to HfO₂, which should shift nothing, yet its vacuum step lies 0.26 ± 0.05 V from that of the stack with no layer, for an unknown cause. So the zero of these shifts is unsure by about that much, and those from the blank were mostly more negative than the measured ones.", "threshold_shift_of_all_cells_V": {"mean": -1.093, "standard_error": 0.077, "cells": 128, "mean_from_the_stack_with_no_layer": -0.828}, "r2SCAN": {"vacuum_step_hafnia_less_silica_eV": -0.339, "slab_gap_eV": 3.998, "highest_filled_state_shares": {"Si": 0.0, "O": 0.94, "Hf": 0.03, "Ba": 0.01, "Ca": 0.02}, "lowest_empty_state_shares": {"Si": 0.12, "O": 0.63, "Hf": 0.06, "Ba": 0.14, "Ca": 0.05}, "threshold_shift_V": -0.623, "largest_force_left_eV_per_angstrom": 0.191, "dopants": {"Ba": {"effective_coordination_number": 5.3, "oxygen_bond_angstrom": 2.76, "share_of_its_oxygens_on_Si": 0.52, "share_of_its_oxygens_on_Hf": 0.52}, "Ca": {"effective_coordination_number": 4.78, "oxygen_bond_angstrom": 2.264, "share_of_its_oxygens_on_Si": 0.5, "share_of_its_oxygens_on_Hf": 0.61}}, "Si_O_Si_bridges": 43, "oxygens_on_one_Si": 10, "O_O_bonds": 0}, "structure_from_the_learned_potentials": {"cell_angstrom": [10.5, 10.5, 29.0], "elements": "Si O Si O O Si Si O Si O O O O Si O Si O O O O Si O Si O O Si Si Si O O O O Si O O Si O O O Si O O O Si O Si O O O O O O O Si Si O O O O O O O Si Si Si O Si O O Si O O Hf Hf Hf Hf Hf O O O Hf Hf O Hf Hf O O O O O O Hf O O O O O O Hf Hf O Hf O O O O O O Hf O O O Hf O Hf O Hf Hf O O O O O Hf O Hf O O O O O Hf Hf O Hf Hf O O O O O O O O O O Ba Ba Ca Ba O O Ca O O O Ca Ba O Ca", "tags": "1111001010010000000001011110000101010010101000101011001100011111111100112221222221112211211212121111121211121212221211212212121212211221211121221111111111111111", "positions_angstrom": [[6.991, 4.698, 9.053], [7.633, 10.399, 12.832], [2.557, 1.214, 13.243], [0.56, 6.055, 10.651], [0.617, 8.298, 5.71], [5.634, 7.336, 8.39], [8.616, 0.697, 11.864], [6.863, 6.361, 8.84], [1.152, 7.466, 11.102], [8.092, 10.269, 7.786], [0.619, 5.64, 5.845], [5.1, 7.864, 9.834], [3.835, 1.949, 5.219], [0.667, 4.243, 6.675], [4.625, 6.351, 7.564], [8.202, 0.136, 6.191], [4.425, 3.103, 7.461], [7.179, 9.641, 5.38], [0.771, 4.534, 8.274], [8.822, 2.155, 8.42], [4.677, 1.736, 8.299], [5.7, 4.15, 9.735], [8.435, 2.931, 7.053], [2.912, 8.833, 8.81], [10.096, 0.016, 12.238], [5.576, 5.814, 13.761], [3.613, 1.005, 11.146], [1.352, 7.004, 6.306], [7.817, 1.752, 6.068], [5.42, 7.312, 5.218], [9.778, 3.491, 6.353], [8.262, 4.497, 10.064], [3.579, 0.453, 5.862], [10.133, 9.109, 14.576], [2.006, 3.444, 6.243], [3.678, 8.561, 10.199], [9.753, 10.49, 5.711], [1.272, 7.04, 7.939], [2.808, 7.468, 11.059], [5.799, 8.831, 5.784], [3.933, 9.913, 10.967], [2.869, 7.014, 5.757], [4.169, 1.221, 12.705], [7.788, 0.97, 8.834], [6.238, 1.427, 8.623], [0.658, 9.84, 6.207], [8.619, 2.342, 11.864], [2.009, 0.063, 5.653], [0.092, 3.564, 10.684], [0.725, 9.852, 7.816], [8.158, 0.344, 10.297], [0.663, 8.057, 12.51], [3.978, 0.544, 7.44], [3.627, 3.347, 6.065], [9.101, 3.781, 11.246], [0.586, 8.547, 10.021], [5.976, 8.555, 7.377], [4.214, 4.76, 5.466], [7.401, 4.099, 7.576], [4.428, 4.726, 13.414], [9.525, 3.743, 14.681], [3.99, 1.745, 9.785], [8.689, 4.968, 14.03], [1.08, 4.61, 9.902], [0.44, 9.533, 13.261], [5.919, 6.654, 12.427], [1.328, 8.568, 8.598], [2.438, 2.22, 14.457], [4.566, 9.791, 5.301], [4.319, 6.324, 5.961], [2.082, 1.362, 11.645], [2.569, 4.451, 10.335], [6.644, 4.419, 22.25], [9.232, 2.666, 23.349], [3.982, 9.668, 23.342], [2.343, 4.244, 18.05], [9.234, 9.665, 23.346], [8.085, 0.919, 23.774], [5.235, 6.167, 21.766], [2.514, 6.168, 21.961], [1.398, 4.419, 22.253], [0.078, 6.281, 19.489], [1.248, 4.296, 20.063], [10.4, 2.819, 19.641], [9.231, 6.164, 23.348], [5.276, 4.422, 23.725], [8.687, 10.088, 18.848], [7.023, 4.929, 14.145], [0.025, 7.921, 23.715], [3.784, 0.6, 19.628], [6.09, 2.719, 18.26], [1.398, 7.919, 22.245], [6.632, 6.228, 18.27], [8.084, 4.419, 23.777], [10.049, 1.105, 15.752], [0.025, 4.414, 23.723], [9.254, 7.88, 19.916], [3.15, 4.758, 16.341], [10.293, 7.725, 16.18], [7.248, 0.891, 18.282], [8.171, 8.479, 16.509], [6.647, 7.914, 22.247], [3.93, 4.607, 19.347], [2.511, 2.671, 21.965], [6.302, 0.927, 20.119], [7.476, 1.462, 16.342], [6.339, 4.477, 20.216], [10.487, 2.661, 21.767], [4.633, 2.452, 19.588], [7.766, 6.165, 21.955], [1.469, 7.084, 15.436], [5.232, 2.677, 21.765], [6.648, 0.919, 22.247], [2.511, 9.669, 21.953], [0.056, 9.486, 19.566], [5.274, 0.92, 23.714], [7.858, 8.142, 18.512], [4.931, 9.517, 19.661], [8.085, 7.912, 23.774], [9.243, 4.619, 19.681], [7.76, 2.67, 21.96], [2.835, 7.922, 23.772], [1.522, 6.099, 18.121], [3.982, 2.67, 23.351], [1.25, 7.936, 20.169], [1.396, 0.918, 22.247], [9.358, 6.638, 17.764], [2.834, 0.917, 23.772], [3.385, 2.482, 17.957], [10.484, 9.67, 21.761], [5.275, 7.919, 23.718], [5.141, 6.205, 19.69], [7.564, 4.296, 18.644], [2.834, 4.422, 23.782], [3.983, 6.169, 23.351], [9.235, 2.698, 16.398], [5.234, 9.664, 21.758], [6.424, 7.969, 20.162], [0.524, 9.034, 17.625], [0.731, 0.943, 19.896], [10.49, 6.164, 21.768], [4.09, 7.778, 18.956], [0.025, 0.914, 23.721], [7.758, 9.666, 21.965], [8.7, 2.393, 18.566], [5.259, 6.614, 15.133], [7.748, 7.906, 11.508], [1.769, 0.732, 16.711], [7.287, 6.392, 16.073], [5.09, 3.116, 15.65], [1.865, 10.256, 13.669], [6.167, 9.649, 18.078], [3.261, 6.981, 16.685], [9.154, 6.363, 14.702], [0.542, 3.118, 17.647], [9.054, 4.92, 12.433], [8.273, 10.279, 15.079], [1.763, 4.834, 14.114], [7.775, 4.239, 16.693], [4.416, 5.212, 11.094]]}, "structure_after_r2SCAN": {"cell_angstrom": [10.5, 10.5, 29.0], "elements": "Si O Si O O Si Si O Si O O O O Si O Si O O O O Si O Si O O Si Si Si O O O O Si O O Si O O O Si O O O Si O Si O O O O O O O Si Si O O O O O O O Si Si Si O Si O O Si O O Hf Hf Hf Hf Hf O O O Hf Hf O Hf Hf O O O O O O Hf O O O O O O Hf Hf O Hf O O O O O O Hf O O O Hf O Hf O Hf Hf O O O O O Hf O Hf O O O O O Hf Hf O Hf Hf O O O O O O O O O O Ba Ba Ca Ba O O Ca O O O Ca Ba O Ca", "tags": "1111001010010000000001011110000101010010101000101011001100011111111100112221222221112211211212121111121211121212221211212212121212211221211121221111111111111111", "positions_angstrom": [[6.985, 4.7, 9.04], [7.406, 10.452, 12.748], [2.229, 1.214, 13.118], [0.586, 6.023, 10.676], [0.617, 8.298, 5.71], [5.634, 7.336, 8.39], [8.476, 0.714, 11.85], [6.863, 6.361, 8.84], [1.076, 7.481, 11.108], [8.092, 10.269, 7.786], [0.619, 5.64, 5.845], [5.049, 7.854, 9.804], [3.835, 1.949, 5.219], [0.667, 4.243, 6.675], [4.625, 6.351, 7.564], [8.202, 0.136, 6.191], [4.425, 3.103, 7.461], [7.179, 9.641, 5.38], [0.771, 4.534, 8.274], [8.822, 2.155, 8.42], [4.677, 1.736, 8.299], [5.706, 4.125, 9.713], [8.435, 2.931, 7.053], [2.87, 8.872, 8.864], [9.907, -0.025, 12.234], [5.234, 5.914, 13.556], [3.52, 0.974, 11.132], [1.352, 7.004, 6.306], [7.817, 1.752, 6.068], [5.42, 7.312, 5.218], [9.778, 3.491, 6.353], [8.276, 4.498, 9.999], [3.579, 0.453, 5.862], [9.769, 9.055, 14.527], [2.006, 3.444, 6.243], [3.658, 8.575, 10.237], [9.753, 10.49, 5.711], [1.272, 7.04, 7.939], [2.734, 7.525, 11.09], [5.799, 8.831, 5.784], [4.004, 9.912, 11.006], [2.869, 7.014, 5.757], [3.893, 1.28, 12.731], [7.788, 0.97, 8.834], [6.238, 1.427, 8.623], [0.658, 9.84, 6.207], [8.517, 2.357, 11.822], [2.009, 0.063, 5.653], [0.044, 3.569, 10.728], [0.725, 9.852, 7.816], [8.106, 0.326, 10.279], [0.503, 8.042, 12.494], [3.978, 0.544, 7.44], [3.627, 3.347, 6.065], [9.03, 3.788, 11.227], [0.504, 8.516, 9.996], [5.976, 8.555, 7.377], [4.214, 4.76, 5.466], [7.401, 4.099, 7.576], [4.096, 4.818, 13.217], [9.03, 3.702, 14.59], [3.984, 1.715, 9.791], [8.347, 4.99, 13.924], [1.042, 4.574, 9.902], [0.188, 9.48, 13.297], [5.605, 6.784, 12.256], [1.303, 8.567, 8.607], [1.963, 2.329, 14.209], [4.566, 9.791, 5.301], [4.319, 6.324, 5.961], [1.917, 1.169, 11.47], [2.526, 4.314, 10.272], [5.761, 4.483, 22.033], [8.349, 2.729, 23.131], [3.098, 9.732, 23.124], [1.56, 4.421, 17.806], [8.351, 9.729, 23.129], [7.202, 0.983, 23.557], [4.352, 6.23, 21.548], [1.631, 6.232, 21.744], [0.515, 4.482, 22.035], [-0.833, 6.323, 19.32], [0.414, 4.44, 19.828], [9.621, 2.892, 19.437], [8.348, 6.228, 23.131], [4.392, 4.485, 23.508], [7.893, 10.145, 18.628], [6.693, 5.059, 13.896], [-0.858, 7.984, 23.497], [2.982, 0.672, 19.299], [5.293, 2.767, 18.005], [0.515, 7.983, 22.028], [5.765, 6.243, 17.995], [7.201, 4.482, 23.559], [9.48, 1.124, 15.654], [-0.858, 4.478, 23.505], [8.404, 7.96, 19.737], [2.561, 4.913, 16.183], [9.943, 7.571, 16.189], [6.466, 0.944, 18.061], [7.506, 8.494, 16.338], [5.764, 7.977, 22.029], [3.057, 4.748, 19.156], [1.628, 2.734, 21.747], [5.461, 0.983, 19.888], [6.83, 1.443, 16.135], [5.473, 4.506, 19.97], [9.604, 2.724, 21.549], [3.832, 2.553, 19.351], [6.882, 6.228, 21.737], [1.153, 7.274, 15.303], [4.349, 2.74, 21.548], [5.765, 0.982, 22.029], [1.628, 9.733, 21.736], [-0.768, 9.551, 19.385], [4.391, 0.984, 23.496], [7.053, 8.207, 18.288], [4.126, 9.598, 19.422], [7.202, 7.975, 23.557], [8.387, 4.633, 19.547], [6.877, 2.734, 21.743], [1.952, 7.986, 23.554], [0.409, 6.163, 17.669], [3.099, 2.734, 23.134], [0.395, 7.951, 19.951], [0.512, 0.982, 22.03], [8.429, 6.614, 17.665], [1.951, 0.981, 23.555], [2.551, 2.642, 17.773], [9.6, 9.733, 21.544], [4.392, 7.983, 23.5], [4.333, 6.283, 19.465], [6.763, 4.352, 18.427], [1.951, 4.486, 23.564], [3.1, 6.233, 23.133], [8.582, 2.688, 16.264], [4.351, 9.728, 21.541], [5.583, 8.024, 19.936], [-0.191, 9.089, 17.497], [-0.078, 1.003, 19.725], [9.607, 6.228, 21.55], [3.307, 7.853, 18.666], [-0.858, 0.977, 23.503], [6.874, 9.73, 21.747], [7.922, 2.426, 18.403], [4.869, 6.703, 14.91], [7.603, 7.984, 11.569], [1.183, 0.737, 16.623], [6.854, 6.394, 15.912], [4.527, 3.166, 15.4], [1.592, 10.27, 13.681], [5.364, 9.716, 17.826], [3.069, 7.105, 16.314], [8.859, 6.33, 14.675], [-0.207, 3.187, 17.479], [8.912, 4.961, 12.38], [7.852, 10.235, 15.007], [1.331, 4.962, 13.906], [7.077, 4.214, 16.483], [4.314, 5.19, 10.942]]}, "run_times": ["melt and quench of 2 cells with the learned potential PET-MAD, 64 runs (160 atoms): 1,966 to 6,242 s each on 4 vCPUs (AMD EPYC, Intel Xeon).", "r²SCAN relaxation, 128 runs (160 atoms): 118 to 1,112 s each on 16 vCPUs (AMD EPYC, Intel Xeon).", "HSE06 single point, 4 runs (160 atoms): 519 to 1,405 s each on 16 vCPUs (AMD EPYC, Intel Xeon)."]}